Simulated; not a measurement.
{"material": "amorphous SiO₂/largely crystalline HfO₂ with an oxide layer of 50% Lu and 50% Yb", "family": "dipole layers between amorphous silica and largely crystalline hafnia", "design": {"dopant": "Lu", "codopant": "Yb", "share": 50}, "added_cations_1e14_per_cm2": {"Lu": 3.63, "Yb": 3.63}, "method": "Learned potentials made this structure. NEP89 quenched the two films, and PET-MAD relaxed them, and then, with every mass set to 25 u, melted the middle of the stack at 5000 K, held it at 3200 K for 4.5 ps, cooled it to 1400 K in 9 ps and then to 100 K, and relaxed it. r²SCAN in VASP at 420 eV (PAW, Γ point, dipole correction) then relaxed it for up to 12 steps, towards 0.12 eV/Å. Atoms tagged 0 stayed where the potentials put them, and those tagged 2 moved as one body. A threshold shift is the vacuum step of a blank, which is the same stack with a layer of HfO₂, less this stack's. The learned potential is poor for open 4f shells, so it melted Lu in place of Yb, and only the DFT relaxation tells the two apart. There Yb is trivalent, with its 4f electrons held in the core, so their levels are left out of the gap. Our DFT code has no PAW file of Eu, Gd or Yb with 4f in the core, so VASP calculated these cells. The undoped ones are our DFT code's.", "check_against_measurements": "This method missed its check: for six elements, differences between mean shifts were 0.32 V off, where 0.25 was allowed and predicting no change gives 0.44. That supports a large change's direction, and not its size. The other quantities are unchecked. No measured shift was compared for Lu. No measured shift was compared for Yb.", "limits": "There is no silicon channel, gate metal or fixed charge, and the layer was put at the interface by hand. The potentials have no explicit long-range electrostatics. PET-MAD's energies favour large dipoles more than r²SCAN's do, so it probably exaggerates differences between layers. The slab's free faces can set its gap. The melt's height is fixed by an assumed volume for each oxide, which the added thickness mostly repeats.", "note": "This is one small glass. Its step scatters from glass to glass by 0.6 to 1.2 V, depending on the layer, so only the mean of many is a prediction. A state's shares are of its weight inside VASP's PAW spheres, and another division would give other shares.", "zero_of_the_shifts": "The blank only adds HfO₂ to HfO₂, which should shift nothing, yet its vacuum step lies 0.26 ± 0.05 V from that of the stack with no layer, for an unknown cause. So the zero of these shifts is unsure by about that much, and those from the blank were mostly more negative than the measured ones.", "threshold_shift_of_all_cells_V": {"mean": -0.288, "standard_error": 0.083, "cells": 128, "mean_from_the_stack_with_no_layer": -0.023}, "r2SCAN": {"vacuum_step_hafnia_less_silica_eV": -2.495, "slab_gap_eV": 3.266, "highest_filled_state_shares": {"O": 0.93, "Si": 0.0, "Hf": 0.0, "Lu": 0.06, "Yb": 0.0}, "lowest_empty_state_shares": {"O": 0.16, "Si": 0.0, "Hf": 0.83, "Lu": 0.0, "Yb": 0.01}, "threshold_shift_V": 0.496, "largest_force_left_eV_per_angstrom": 0.351, "dopants": {"Lu": {"effective_coordination_number": 4.35, "oxygen_bond_angstrom": 2.135, "share_of_its_oxygens_on_Si": 0.8, "share_of_its_oxygens_on_Hf": 0.07}, "Yb": {"effective_coordination_number": 5.29, "oxygen_bond_angstrom": 2.188, "share_of_its_oxygens_on_Si": 0.32, "share_of_its_oxygens_on_Hf": 0.63}}, "Si_O_Si_bridges": 41, "oxygens_on_one_Si": 14, "O_O_bonds": 0}, "HSE06_on_that_structure": {"slab_gap_eV": 4.44}, "structure_from_the_learned_potentials": {"cell_angstrom": [10.5, 10.5, 29.0], "elements": "O O O O Si O O Si O O O Si O O Si O O Si O O O O O O O O O O Si O Si O Si O O Si O Si O O O O Si O Si O O Si O O Si Si Si O O Si O O O O O Si Si O Si Si O Si Si Si O O O O O O O O O O O Hf Hf O Hf Hf O O O O O O O O O O O O O Hf O Hf O Hf O O O Hf O O O O Hf O O O O O Hf O Hf O Hf Hf Hf Hf Hf Hf Hf Hf O O O Hf Hf O O Hf O O O Hf O Hf O O O O Lu O Yb O Lu Lu O O O O Yb Yb O O Lu Yb", "tags": "10111101010011110011001101001001100010001001010101010111000000010100100111211111222121211122212122222212121112221111221211211111212212222222111211111111111111111111", "positions_angstrom": [[0.959, 1.633, 10.024], [8.316, 8.392, 5.393], [5.502, 6.506, 13.096], [5.256, 0.909, 12.993], [0.653, 3.17, 10.505], [2.074, 1.825, 17.709], [6.318, 6.711, 5.214], [3.713, 3.63, 10.165], [1.421, 1.264, 5.468], [4.189, 3.584, 11.719], [6.534, 1.057, 5.893], [5.37, 5.598, 5.906], [5.958, 0.615, 10.427], [4.324, 4.974, 9.436], [8.679, 9.225, 11.445], [0.606, 3.152, 12.088], [9.181, 1.003, 5.534], [1.27, 0.757, 8.765], [5.354, 9.002, 11.984], [9.933, 1.724, 18.274], [0.269, 9.429, 5.669], [5.67, 9.144, 5.701], [8.521, 7.744, 12.046], [3.199, 7.466, 9.121], [2.613, 5.385, 7.509], [7.91, 5.124, 12.054], [7.86, 4.992, 8.071], [8.038, 2.604, 7.251], [5.083, 8.0, 13.254], [3.978, 0.631, 5.669], [2.709, 4.539, 6.125], [9.147, 6.172, 9.998], [2.585, 8.837, 9.86], [3.137, 3.019, 6.422], [5.168, 0.045, 7.967], [8.206, 8.943, 8.293], [1.363, 9.645, 9.154], [0.126, 0.5, 6.052], [1.202, 4.577, 5.533], [2.591, 0.856, 7.838], [1.702, 2.53, 15.157], [9.595, 8.329, 7.715], [6.825, 8.054, 5.976], [3.695, 10.016, 10.011], [2.78, 1.459, 6.338], [4.164, 2.209, 9.447], [8.992, 4.563, 5.731], [9.03, 6.209, 11.663], [10.44, 6.802, 5.741], [7.657, 10.261, 12.172], [10.389, 5.257, 6.214], [1.11, 9.655, 12.37], [3.793, 6.082, 8.35], [10.17, 9.869, 11.658], [9.792, 3.66, 9.768], [6.069, 10.498, 11.931], [3.939, 5.173, 5.237], [8.042, 10.459, 7.728], [7.034, 8.044, 7.605], [0.086, 0.824, 7.664], [4.993, 6.322, 7.307], [9.786, 8.22, 6.099], [7.77, 4.099, 6.721], [8.266, 9.089, 9.876], [9.235, 4.966, 8.94], [4.701, 0.644, 9.412], [6.305, 4.276, 6.063], [5.329, 0.082, 6.344], [1.648, 1.258, 16.17], [7.97, 1.132, 6.616], [10.423, 5.112, 7.848], [2.082, 0.446, 12.702], [4.566, 6.67, 16.439], [10.005, 3.474, 20.131], [5.84, 6.922, 23.731], [9.982, 6.952, 20.009], [1.996, 3.396, 19.773], [5.648, 8.939, 14.511], [4.796, 10.372, 20.097], [2.161, 5.217, 17.971], [8.602, 1.67, 21.969], [1.882, 8.667, 23.358], [4.469, 10.419, 22.258], [4.781, 3.36, 20.141], [9.716, 3.42, 22.258], [6.177, 5.039, 19.746], [5.88, 5.165, 21.775], [1.24, 6.671, 15.426], [7.327, 10.39, 19.97], [7.254, 6.814, 19.519], [8.282, 6.916, 23.784], [3.03, 10.418, 23.782], [3.353, 5.169, 21.97], [4.747, 7.042, 20.106], [0.589, 6.92, 23.73], [2.894, 0.131, 15.901], [5.84, 3.418, 23.733], [0.632, 8.666, 21.773], [3.03, 3.418, 23.786], [1.882, 5.168, 23.358], [8.281, 10.418, 23.782], [7.134, 8.667, 23.359], [2.224, 8.509, 17.859], [1.882, 1.666, 23.358], [4.688, 1.71, 18.215], [0.63, 5.169, 21.772], [9.972, 10.314, 20.063], [0.871, 8.603, 19.578], [3.963, 3.855, 16.435], [3.353, 1.67, 21.969], [8.604, 8.668, 21.969], [8.602, 5.169, 21.968], [8.675, 6.946, 18.101], [9.735, 5.124, 18.128], [0.366, 0.297, 16.217], [10.039, 8.558, 17.883], [8.281, 3.42, 23.785], [5.88, 1.66, 21.776], [3.534, 6.916, 18.384], [0.63, 1.659, 21.774], [3.542, 3.402, 18.397], [7.483, 1.58, 18.107], [7.133, 1.666, 23.36], [6.128, 8.704, 19.694], [0.884, 1.685, 19.655], [0.794, 5.207, 19.594], [8.637, 3.31, 18.564], [5.725, 4.953, 16.356], [4.467, 3.419, 22.262], [6.081, 1.606, 19.68], [3.03, 6.918, 23.783], [5.881, 8.666, 21.775], [1.942, 10.434, 19.679], [9.719, 10.419, 22.256], [7.133, 5.168, 23.36], [3.353, 8.668, 21.968], [0.59, 3.42, 23.727], [4.468, 6.92, 22.259], [5.84, 10.419, 23.731], [0.589, 10.418, 23.73], [2.021, 6.912, 19.847], [8.712, 10.476, 18.489], [7.343, 3.338, 20.096], [9.718, 6.919, 22.256], [10.493, 6.096, 12.309], [3.482, 8.157, 13.581], [7.442, 6.602, 16.541], [2.088, 3.872, 10.07], [2.37, 2.894, 13.019], [4.846, 8.693, 18.087], [2.077, 4.726, 15.756], [6.258, 4.196, 14.716], [1.676, 6.764, 13.28], [6.056, 4.6, 12.718], [7.04, 4.404, 17.863], [0.913, 8.87, 13.785], [4.683, 5.156, 18.456], [7.486, 8.895, 17.934], [6.078, 8.177, 16.363], [3.485, 10.42, 18.227], [2.553, 4.847, 13.758], [1.963, 8.543, 11.377], [3.753, 10.274, 13.914], [1.04, 8.729, 15.978]]}, "structure_after_r2SCAN": {"cell_angstrom": [10.5, 10.5, 29.0], "elements": "O O O O Si O O Si O O O Si O O Si O O Si O O O O O O O O O O Si O Si O Si O O Si O Si O O O O Si O Si O O Si O O Si Si Si O O Si O O O O O Si Si O Si Si O Si Si Si O O O O O O O O O O O Hf Hf O Hf Hf O O O O O O O O O O O O O Hf O Hf O Hf O O O Hf O O O O Hf O O O O O Hf O Hf O Hf Hf Hf Hf Hf Hf Hf Hf O O O Hf Hf O O Hf O O O Hf O Hf O O O O Lu O Yb O Lu Lu O O O O Yb Yb O O Lu Yb", "tags": "10111101010011110011001101001001100010001001010101010111000000010100100111211111222121211122212122222212121112221111221211211111212212222222111211111111111111111111", "positions_angstrom": [[0.969, 1.614, 10.035], [8.316, 8.392, 5.393], [5.689, 6.181, 12.958], [5.07, 0.59, 12.996], [0.67, 3.148, 10.531], [2.165, 1.269, 17.601], [6.318, 6.711, 5.214], [3.729, 3.586, 10.114], [1.421, 1.264, 5.468], [4.229, 3.408, 11.651], [6.534, 1.057, 5.893], [5.37, 5.598, 5.906], [5.913, 0.532, 10.467], [4.319, 4.965, 9.446], [8.61, 9.078, 11.475], [0.703, 3.017, 12.115], [9.181, 1.003, 5.534], [1.27, 0.757, 8.765], [5.334, 8.75, 11.889], [10.032, 1.122, 18.179], [0.269, 9.429, 5.669], [5.67, 9.144, 5.701], [8.428, 7.588, 12.071], [3.212, 7.468, 9.083], [2.613, 5.385, 7.509], [7.981, 4.914, 11.965], [7.86, 4.992, 8.071], [8.038, 2.604, 7.251], [5.139, 7.632, 13.088], [3.978, 0.631, 5.669], [2.709, 4.539, 6.125], [9.125, 6.185, 9.98], [2.565, 8.808, 9.816], [3.137, 3.019, 6.422], [5.168, 0.045, 7.967], [8.206, 8.943, 8.293], [1.347, 9.637, 9.134], [0.126, 0.5, 6.052], [1.202, 4.577, 5.533], [2.591, 0.856, 7.838], [1.783, 2.038, 15.086], [9.595, 8.329, 7.715], [6.825, 8.054, 5.976], [3.658, 10.008, 10.013], [2.78, 1.459, 6.338], [4.2, 2.192, 9.37], [8.992, 4.563, 5.731], [9.016, 6.094, 11.631], [10.44, 6.802, 5.741], [7.564, 10.091, 12.218], [10.389, 5.257, 6.214], [1.083, 9.378, 12.366], [3.793, 6.082, 8.35], [10.106, 9.667, 11.779], [9.82, 3.685, 9.811], [5.978, 10.289, 11.914], [3.939, 5.173, 5.237], [8.042, 10.459, 7.728], [7.034, 8.044, 7.605], [0.086, 0.824, 7.664], [4.993, 6.322, 7.307], [9.786, 8.22, 6.099], [7.77, 4.099, 6.721], [8.249, 9.044, 9.891], [9.235, 4.966, 8.94], [4.688, 0.615, 9.402], [6.305, 4.276, 6.063], [5.329, 0.082, 6.344], [1.693, 0.739, 16.064], [7.97, 1.132, 6.616], [10.423, 5.112, 7.848], [2.053, 0.164, 12.731], [4.64, 6.063, 16.293], [10.136, 2.88, 19.969], [5.985, 6.301, 23.547], [10.109, 6.347, 19.852], [2.127, 2.808, 19.637], [5.625, 8.512, 14.42], [4.928, 9.758, 19.924], [2.277, 4.632, 17.849], [8.748, 1.05, 21.784], [2.028, 8.047, 23.173], [4.614, 9.798, 22.074], [4.922, 2.746, 19.971], [9.862, 2.8, 22.074], [6.306, 4.412, 19.569], [6.026, 4.544, 21.591], [1.29, 6.194, 15.316], [7.448, 9.778, 19.801], [7.367, 6.193, 19.356], [8.427, 6.296, 23.599], [3.176, 9.797, 23.597], [3.499, 4.548, 21.785], [4.869, 6.462, 19.944], [0.735, 6.3, 23.545], [2.909, -0.427, 15.815], [5.985, 2.797, 23.548], [0.778, 8.046, 21.588], [3.176, 2.797, 23.601], [2.027, 4.547, 23.173], [8.427, 9.797, 23.597], [7.28, 8.046, 23.174], [2.336, 7.92, 17.745], [2.028, 1.045, 23.173], [4.796, 1.105, 18.062], [0.776, 4.548, 21.587], [10.09, 9.678, 19.903], [0.992, 7.998, 19.429], [4.074, 3.265, 16.305], [3.499, 1.049, 21.784], [8.75, 8.047, 21.784], [8.747, 4.548, 21.783], [8.775, 6.341, 17.933], [9.83, 4.524, 17.987], [0.402, -0.214, 16.142], [10.146, 7.96, 17.74], [8.426, 2.799, 23.6], [6.026, 1.039, 21.591], [3.652, 6.316, 18.25], [0.775, 1.039, 21.589], [3.662, 2.799, 18.247], [7.603, 0.983, 17.974], [7.278, 1.046, 23.175], [6.254, 8.094, 19.511], [1.017, 1.1, 19.498], [0.914, 4.602, 19.433], [8.748, 2.706, 18.419], [5.808, 4.36, 16.21], [4.613, 2.799, 22.077], [6.204, 0.992, 19.505], [3.176, 6.297, 23.598], [6.027, 8.045, 21.59], [2.053, 9.843, 19.517], [9.864, 9.798, 22.072], [7.279, 4.547, 23.175], [3.499, 8.047, 21.784], [0.736, 2.799, 23.543], [4.614, 6.299, 22.074], [5.986, 9.799, 23.546], [0.735, 9.798, 23.545], [2.14, 6.311, 19.705], [8.831, 9.874, 18.337], [7.476, 2.736, 19.951], [9.864, 6.298, 22.072], [10.49, 5.975, 12.252], [3.53, 7.662, 13.376], [7.529, 5.989, 16.43], [2.106, 3.836, 10.066], [2.479, 2.49, 12.909], [4.962, 8.082, 17.92], [2.202, 4.255, 15.654], [6.346, 3.745, 14.532], [1.748, 6.35, 13.212], [6.154, 4.268, 12.569], [7.126, 3.762, 17.707], [1.048, 8.495, 13.749], [4.787, 4.566, 18.327], [7.595, 8.288, 17.774], [6.162, 7.568, 16.175], [3.597, 9.813, 18.069], [2.614, 4.426, 13.683], [1.935, 8.408, 11.292], [3.698, 9.776, 13.827], [1.1, 8.218, 15.917]]}, "run_times": ["melt and quench of 2 cells with the learned potential PET-MAD, 64 runs (164 atoms): 2,031 to 5,452 s each on 4 vCPUs (AMD EPYC, Intel Xeon).", "r²SCAN relaxation in VASP, 128 runs (164 atoms): 2,058 to 8,592 s each on 16 vCPUs (AMD EPYC, Intel Xeon).", "HSE06 single point in VASP, 4 runs (164 atoms): 1,301 to 2,022 s each on 16 vCPUs (AMD EPYC, Intel Xeon)."]}